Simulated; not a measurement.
{"formula": "Dy3Si3O10F", "space_group": "P2_1/c", "property": "electric field gradients and quadrupole couplings", "method": {"name": "r²SCAN", "program": "our DFT code", "known_error": "In our tests on 74 crystals, 83 quadrupole couplings of various elements lay typically 10% from the measured ones, and within 25% four times in five, though small ones can be far off."}, "notes": ["The gradients are for atoms at rest. Vzz is the tensor's principal value of largest size. A coupling is the size of eQVzz/h, for the isotope's tabulated quadrupole moment Q (Stone, IAEA, INDC(NDS)-0833, 2021). A site's number counts its element's sites in the structure's order.", "Any hyperfine field from the 4f moments of Dy is left out.", "The remaining notes are on the crystal's structure and ground state.", "Dy is calculated as trivalent, with its 4f electrons held in the core, so their moment and levels are left out. Its PAW file is pslibrary's, regenerated with an added f projector that was set by agreement with VASP.", "The gap in r²SCAN is usually too narrow, but the 4f levels that are left out, above all Pr's and Tb's, can really lie inside a wide gap, and make the real one narrower still."], "caution": "Some of these results are doubtful; see the notes after them.", "values": {"sites": {"Dy1": {"Vzz_1e21_V_per_m2": null}, "Dy2": {"Vzz_1e21_V_per_m2": null}, "Dy3": {"Vzz_1e21_V_per_m2": null}, "Si1": {"Vzz_1e21_V_per_m2": 2.65, "asymmetry": 0.16}, "Si2": {"Vzz_1e21_V_per_m2": -2.52, "asymmetry": 0.9}, "Si3": {"Vzz_1e21_V_per_m2": 3.01, "asymmetry": 0.75}, "O1": {"Vzz_1e21_V_per_m2": 5.33, "asymmetry": 0.59, "Vzz_axis": "towards a neighbouring Si", "isotope": "17O", "quadrupole_coupling_size_MHz": 3.3, "highest_NQR_line_MHz": 0.934}, "O2": {"Vzz_1e21_V_per_m2": 4.5, "asymmetry": 0.66, "Vzz_axis": "at 16° to its shortest bond (to Si)", "isotope": "17O", "quadrupole_coupling_size_MHz": 2.78, "highest_NQR_line_MHz": 0.78}, "O3": {"Vzz_1e21_V_per_m2": 3.75, "asymmetry": 0.23, "Vzz_axis": "at 15° to its shortest bond (to Si)", "isotope": "17O", "quadrupole_coupling_size_MHz": 2.32, "highest_NQR_line_MHz": 0.689}, "O4": {"Vzz_1e21_V_per_m2": 4.33, "asymmetry": 0.01, "Vzz_axis": "towards a neighbouring Si", "isotope": "17O", "quadrupole_coupling_size_MHz": 2.68, "highest_NQR_line_MHz": 0.803}, "O5": {"Vzz_1e21_V_per_m2": 4.89, "asymmetry": 0.53, "Vzz_axis": "at 13° to its shortest bond (to Si)", "isotope": "17O", "quadrupole_coupling_size_MHz": 3.03, "highest_NQR_line_MHz": 0.865}, "O6": {"Vzz_1e21_V_per_m2": 7.69, "asymmetry": 0.51, "Vzz_axis": "at 22° to its shortest bond (to Si)", "isotope": "17O", "quadrupole_coupling_size_MHz": 4.76, "highest_NQR_line_MHz": 1.37}, "O7": {"Vzz_1e21_V_per_m2": 4.18, "asymmetry": 0.14, "Vzz_axis": "towards a neighbouring Si", "isotope": "17O", "quadrupole_coupling_size_MHz": 2.59, "highest_NQR_line_MHz": 0.774}, "O8": {"Vzz_1e21_V_per_m2": 7.98, "asymmetry": 0.37, "Vzz_axis": "at 28° to its shortest bond (to Si)", "isotope": "17O", "quadrupole_coupling_size_MHz": 4.94, "highest_NQR_line_MHz": 1.45}, "O9": {"Vzz_1e21_V_per_m2": 5.27, "asymmetry": 0.42, "Vzz_axis": "at 13° to its shortest bond (to Si)", "isotope": "17O", "quadrupole_coupling_size_MHz": 3.26, "highest_NQR_line_MHz": 0.948}, "O10": {"Vzz_1e21_V_per_m2": 5.76, "asymmetry": 0.43, "Vzz_axis": "towards a neighbouring Si", "isotope": "17O", "quadrupole_coupling_size_MHz": 3.56, "highest_NQR_line_MHz": 1.03}, "F": {"Vzz_1e21_V_per_m2": -2.61, "asymmetry": 0.1}}}, "structure": {"cell": {"a": 7.321, "b": 11.137, "c": 11.919, "beta": 120.31}, "sites": [["Dy", "4e", 0.0951, 0.2287, 0.1886], ["Dy", "4e", 0.2435, 0.0319, 0.981], ["Dy", "4e", 0.305, 0.098, 0.5043], ["Si", "4e", 0.2145, 0.5377, 0.2084], ["Si", "4e", 0.2165, 0.5868, 0.7408], ["Si", "4e", 0.3782, 0.745, 0.1107], ["O", "4e", 0.0063, 0.6044, 0.1926], ["O", "4e", 0.0113, 0.1448, 0.8032], ["O", "4e", 0.1505, 0.0242, 0.1377], ["O", "4e", 0.1542, 0.0889, 0.6297], ["O", "4e", 0.2139, 0.6799, 0.4836], ["O", "4e", 0.3032, 0.6088, 0.1226], ["O", "4e", 0.3499, 0.5503, 0.8919], ["O", "4e", 0.3883, 0.6778, 0.732], ["O", "4e", 0.3966, 0.2271, 0.3809], ["O", "4e", 0.3968, 0.522, 0.3612], ["F", "4e", 0.2548, 0.2151, 0.0603]], "relaxed_in": "r²SCAN", "starting_structure": "a measured one from the Crystallography Open Database"}, "ground_state": {"method": "r²SCAN", "program": "our DFT code", "energy_above_hull_meV_per_atom": 0, "magnetic_order_without_4f_moments": "none"}, "notes_on_the_results": {"notes": ["In 10²¹ V/m², Vzz comes out as −14.1 (asymmetry 0.80) at Dy1, +15.6 (asymmetry 0.76) at Dy2 and −22.6 (asymmetry 0.63) at Dy3. That isn't given as a value, since the 4f electrons are frozen as a round shell, which leaves out their own gradient.", "By Löwdin's projections, O10's p orbital along the axis of Vzz holds 1.61 electrons, and the two across it 1.75 each on average; O6's p orbital along the axis of Vzz holds 1.60 electrons, and the two across it 1.79 each on average; O8's p orbital along the axis of Vzz holds 1.59 electrons, and the two across it 1.80 each on average. These counts move charge from anions to cations, so they compare only between sites with like neighbours, and to about 0.03 electron. In our tests such counts followed large changes of a gradient, but not always those of about 10%.", "Where the asymmetry is near 1, Vzz's sign and axis say little."]}, "run_times": {"this_property": ["Our DFT code, r²SCAN single point with electric field gradients (68 atoms, 48 k-points): 38 s on 16 vCPUs (AMD EPYC).", "Our DFT code, r²SCAN single point (68 atoms, 48 k-points): 69 s on 16 vCPUs (AMD EPYC).", "Together these used 29 vCPU-minutes."]}}